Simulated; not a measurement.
{"formula": "La6As3PS2", "space_group": "C2/m", "property": "surface energy and work function", "of": {"face": "(1 0 0)", "termination": "La2AsS, with La2AsP at 3.02 Å beneath it as cut"}, "method": {"name": "r²SCAN+rVV10 on a slab", "program": "dft", "known_error": "In our r²SCAN tests, work functions were 0.2 eV too low on average and up to 0.7 (37 faces of 16 crystals), and five elements' mean surface energies within 21% of measurement; compounds' are untested."}, "notes": ["The surface stress is rough: in our test on one face of a metal, it went from 0.8 to 1.9 N/m with the mesh and the thickness.", "The cut breaks 5.5 La–As (3.04 Å) and 5.5 La–S (3.02 Å) bonds per nm², for the two new faces together.", "The slab is bare and stoichiometric. A learned potential (PET-OMat) chose its cut and starting positions, from which r²SCAN+rVV10 relaxed it. A reconstruction may have been missed, and no other thickness was tried."], "structure": {"cell": {"a": 18.639, "b": 4.286, "c": 8.552, "beta": 103.04}, "sites": [["La", "4i", 0.1647, 0, 0.5821], ["La", "4i", 0.1662, 0, 0.0828], ["La", "4i", 0.4997, 0, 0.2546], ["As", "2a", 0, 0, 0], ["As", "4i", 0.3324, 0, 0.6682], ["P", "2c", 0, 0, 0.5], ["S", "4i", 0.3323, 0, 0.165]], "relaxed_in": "r²SCAN+rVV10", "starting_structure": "a calculated one from the Alexandria database", "slab": {"atoms": 24, "thickness_A": 18.2, "surface_cell": {"a": 4.29, "b": 8.55, "gamma": 90.0}}}, "values": {"surface_energy_J_per_m2": 0.76, "work_function_eV": 2.76, "tensile_surface_stress_averaged_over_directions_N_per_m": 1.1, "outer_atoms_move_out_from_slab_middle_A": {"La": -0.1, "S": -0.02, "As": 0.06}}, "ground_state": {"method": "r²SCAN+rVV10", "program": "dft", "energy_above_hull_meV_per_atom": 7, "magnetic_order": "none"}, "run_times": {"this_property": ["The learned potential PET-OMat, first guess at the structure, which DFT may not use (12 atoms): 7 s on 4 vCPUs (Intel Xeon).", "The learned potential PET-OMat, screening and relaxations of candidate slabs, 3 runs (at most 112 atoms): from 24 s (1 face) to 2.8 min (17 faces) on 16 vCPUs, summing to 3.7 min.", "r²SCAN+rVV10 relaxation in a fixed cell, 4 runs (cell with vacuum): from 35 s (24 atoms, 45 k-points, 4 steps) to 1.8 min (48 atoms, 20 k-points, 6 steps) on 16 vCPUs, summing to 4.2 min.", "r²SCAN+rVV10 single point, 8 runs: from 44 s (12 atoms, 624 k-points) to 2.6 min (24 atoms, 91 k-points, cell with vacuum) on 16 vCPUs, summing to 13 min.", "Together these used 5.5 vCPU-hours.", "These runs were for 4 cuts of its faces together."]}}